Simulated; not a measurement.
{"formula": "K2CrO4", "space_group": "Pnma", "property": "relaxed structure and ground state", "method": {"name": "BEEF-vdW", "program": "VASP 6.6.1", "in_general": "The crystal is relaxed with density functional theory in VASP, a plane-wave PAW code, using BEEF-vdW, a nonlocal van der Waals functional that was trained on molecules, solids and surfaces, with spin. DFT starts from a learned potential's guess (PET-MAD or PET-OMat) where that lies near the starting structure, and from the starting structure too where the guess goes far. A few collinear magnetic orders are tried wherever a moment survives, and the relaxation keeps the starting symmetry unless such an order lowers it. All this is at 0 K, for perfectly ordered crystals, without zero-point energy, spin–orbit coupling or a Hubbard U. VASP gives the energies, forces and stresses, and our own optimiser moves the atoms and the cell, with the stress corrected for the finite cutoff."}, "structure": {"cell": {"a": 7.824, "b": 6.095, "c": 10.668}, "sites": [["K", "4c", 0.0076, 0.25, 0.1992], ["K", "4c", 0.3332, 0.25, 0.9177], ["Cr", "4c", 0.2719, 0.25, 0.5803], ["O", "4c", 0.1951, 0.25, 0.4347], ["O", "4c", 0.4829, 0.25, 0.5778], ["O", "8d", 0.2016, 0.0277, 0.654]], "relaxed_in": "BEEF-vdW", "starting_structure": "a measured one from the Crystallography Open Database", "before_relaxation": {"space_group": "Pnma", "cell": {"a": 7.663, "b": 5.922, "c": 10.388}, "sites": [["K", "4c", 0.0111, 0.25, 0.1998], ["K", "4c", 0.3346, 0.25, 0.9145], ["Cr", "4c", 0.271, 0.25, 0.5794], ["O", "4c", 0.1976, 0.25, 0.43], ["O", "4c", 0.4845, 0.25, 0.58], ["O", "8d", 0.1978, 0.0233, 0.6529]]}}, "values": {"volume_Å3_per_atom": 18.17, "density_g_per_cm3": 2.54, "formation_energy_eV_per_atom": -2.095, "band_gap_eV": 2.97, "least_direct_gap_eV": 2.97, "magnetic_order": "none"}, "measured": ["Measured at an unlisted temperature: a = 7.663 Å, b = 5.922 Å and c = 10.388 Å (McGinnety, Acta Crystallographica B, 1972; COD 9007570). The relaxed volume is 7.9% larger. In the measured cell, the relaxed fractional coordinates put every atom within 0.06 Å of its measured place."], "notes_on_the_results": {"notes": ["Relaxed K₂CrO₄: space group Pnma, 28 atoms in the primitive cell, 18.17 Å³ per atom, 2.54 g/cm³", "Neighbours: K1 has 9 O at 2.83 to 3.31 Å. K2 has 10 O at 2.74 to 3.29 Å [1 more O at 3.81 Å]. Cr has 4 O (1 at 1.65, 2 at 1.66 and 1 at 1.67 Å) [CrO₄ tetrahedron]. O1 has 1 Cr at 1.67 Å and 5 K at 2.83 to 3.24 Å. O2 has 1 Cr at 1.65 Å and 4 K (1 at 2.74, 1 at 2.96 and 2 at 3.31 Å). O3 has 1 Cr at 1.66 Å and 5 K at 2.83 to 3.29 Å. The shortest K–Cr distance is 3.43 Å and K–K 3.94 Å.", "Formation energy: −2.095 eV per atom, from bcc K (space group Im-3m), antiferromagnetic bcc Cr (space group Im-3m) and O₂ molecules.", "Magnetism: no moments survive from a start with parallel spins.", "Band gap (BEEF-vdW): 2.97 eV, direct, at Γ."]}, "run_times": {"this_calculation": ["The learned potential PET-OMat, first guess at the structure, which DFT may not use (28 atoms): 11 s on 4 vCPUs (AMD EPYC).", "VASP, BEEF-vdW single point, 2 runs (28 atoms): 3.1 min (12 k-points, spin-polarised, light settings) and 4.5 min (54 k-points) on 32 vCPUs (AMD EPYC).", "The learned potential PET-OMat, finite-difference Hessian to precondition DFT's relaxation (28 atoms): 14 s on 4 vCPUs (AMD EPYC).", "VASP, BEEF-vdW relaxation (28 atoms, 12 k-points, 4 steps): 4.1 min on 32 vCPUs (Intel Xeon).", "VASP, BEEF-vdW single point with band energies (28 atoms, 24 k-points, bands at 48 k-points): 6.0 min on 32 vCPUs (Intel Xeon).", "Together these used 9.5 vCPU-hours."]}}